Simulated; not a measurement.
{"formula": "BaGd2PdO5", "space_group": "P4/mbm", "property": "surface energy and band edges", "of": {"face": "(0 0 1)", "terminations": ["half a plane of O, with Gd2O at 1.44 Å beneath it as cut", "half a plane of O, with BaPd at 1.50 Å beneath it as cut"]}, "method": {"name": "r²SCAN on a slab, with HSE06 for the band edges that are marked so", "program": "dft", "known_error": "Magnets with a gap are untested, and on ten faces of other crystals ionisation energies were on average 0.8 eV too low in r²SCAN and 0.4 eV off in HSE06, and up to 1.7 and 1.1 too low."}, "notes": ["The slab was started in the crystal's magnetic order, and no other was tried at the face.", "The band edges are the crystal's own, and leave out the face's states in the gap, which either side may hold.", "The moments are sizes, for each element's outermost atoms, however deep those lie. Each is within a sphere whose radius is about 0.4 of its atom's shortest bond, so a change in that bond at the face changes the value by that alone.", "The cut leaves half of one plane on each side, and a face that ends in a whole plane can have very different values.", "The cut breaks 13.7 Ba–O (2.94 to 2.96 Å), 13.7 Gd–O (2.25 to 2.54 Å) and 4.6 Pd–O (2.00 Å) bonds per nm², for the two new faces together.", "The slab's two sides differ, so its energy and stress are their means, and any pair of numbers is in the order of the terminations.", "The slab's atoms weren't shaken in DFT, so any distortion that orders the orbitals at the face may have been missed. In our tests with a U on six faces whose ions have a choice of orbitals, shaking lowered two surface energies, by 12 and 23%.", "The slab is bare and stoichiometric. A learned potential (PET-OMat, with Tb for Gd) chose its cut and starting positions, from which r²SCAN relaxed it, with its middle held. A reconstruction may have been missed.", "The remaining notes are on the crystal's structure and ground state.", "The gap in r²SCAN is typically 20 to 30% too narrow, by our tests.", "r²SCAN can choose the wrong magnetic order, or give one to a crystal that really has none."], "structure": {"cell": {"a": 6.608, "c": 5.882}, "sites": [["Ba", "2a", 0, 0, 0], ["Gd", "4h", 0.1736, 0.6736, 0.5], ["Pd", "2d", 0, 0.5, 0], ["O", "2b", 0, 0, 0.5], ["O", "8k", 0.3586, 0.8586, 0.2548]], "relaxed_in": "r²SCAN", "starting_structure": "a measured one from the Crystallography Open Database", "slab": {"atoms": 54, "thickness_A": 17.6, "surface_cell": {"a": 6.61, "b": 6.61, "gamma": 90.0}}}, "values": {"mean_surface_energy_J_per_m2": 1.56, "ionisation_energy_eV": [6.0, 5.59], "electron_affinity_eV": [3.46, 3.06], "ionisation_energy_hse06_eV": [6.81, 6.33], "electron_affinity_hse06_eV": [2.86, 2.37], "filled_surface_states_above_valence_top_eV": 0.3, "empty_surface_states_below_conduction_bottom_eV": 1.3, "mean_tensile_surface_stress_averaged_over_directions_N_per_m": -0.6, "outer_atoms_move_out_from_slab_middle_A": [{"O": -0.34}, {"O": -0.33}], "moment_within_spheres_of_topmost_atoms_μB": [{"Gd": 6.81}, {"Gd": 6.83}], "their_moment_within_spheres_in_the_crystal_μB": [{"Gd": 6.84}, {"Gd": 6.84}]}, "ground_state": {"method": "r²SCAN", "program": "dft", "energy_above_hull_meV_per_atom": 0, "magnetic_order": "antiferromagnetic"}, "run_times": {"this_property": ["The learned potential PET-OMat, first guess at the structure, which DFT may not use (18 atoms): 8 s on 4 vCPUs (Intel Xeon).", "The learned potential PET-OMat, screening and relaxations of candidate slabs, 3 runs (at most 96 atoms): from 83 s (1 face) to 6.4 min (13 faces) on 16 vCPUs (AMD EPYC), summing to 10 min.", "r²SCAN relaxation in a fixed cell, 6 runs (spin-polarised, cell with vacuum): from 67 s (54 atoms, 6 k-points, 7 steps) to 8.1 min (108 atoms, 6 k-points, 14 steps) on 16 vCPUs (AMD EPYC), summing to 20 min.", "r²SCAN single point, 12 runs (spin-polarised): from 14 s (36 atoms, 32 k-points) to 3.5 min (90 atoms, 12 k-points, cell with vacuum) on 16 vCPUs (AMD EPYC), summing to 20 min.", "r²SCAN single point, 2 runs (18 atoms, spin-polarised): 28 s (80 k-points) and 33 s (72 k-points) on 4 vCPUs (AMD EPYC).", "r²SCAN single point with band energies, 3 runs (spin-polarised, cell with vacuum): from 5.5 min (54 atoms, 25 k-points, bands at 20 k-points) to 7.9 min (108 atoms, 8 k-points, bands at 14 k-points) on 16 vCPUs (AMD EPYC), summing to 20 min.", "r²SCAN single point with band energies (18 atoms, 36 k-points, bands at 1 k-point, spin-polarised): 28 s on 4 vCPUs (AMD EPYC).", "HSE06 single point with band energies (18 atoms, 36 k-points, bands at 8 k-points, spin-polarised): 50 s on 16 vCPUs (AMD EPYC).", "HSE06 single point, 3 runs (spin-polarised, cell with vacuum): from 2.6 min (54 atoms, 4 k-points) to 5.1 min (72 atoms, 4 k-points) on 16 vCPUs (AMD EPYC), summing to 12 min.", "Together these used 22 vCPU-hours.", "These runs were for 3 cuts of its faces together."]}}